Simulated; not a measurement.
{"step": "SiF* → F* + Si*", "face": "Rh(111)", "about": "Part of a network of reactions for the thermal atomic layer deposition of Rh on itself. The slab was cut from the crystal at rev-vdW-DF2's lattice (a = 3.811 Å), and is 6.6 Å thick, with its lowest 50% of atoms held. In rev-vdW-DF2's tests of this slab with Cl, CO and an adatom, a finer k-mesh than the energies' moved an energy of adsorption by up to 0.01 eV (0.6%), a wider cell (where the site was the same) by 0.04 eV (2.1%), and more held layers by 0.06 eV (3.0%), where the percentages are of those energies' mean size. The clean slab has no moment in rev-vdW-DF2, but r²SCAN+rVV10 has a magnetic state that is 3 meV an atom lower, which isn't used.", "method": "Plane-wave PAW DFT in our DFT code. rev-vdW-DF2 made the structures and vibrations, from starts that learned potentials proposed, and r²SCAN+rVV10, optB88-vdW and RPBE are single points on those structures. optB88-vdW is close kin to rev-vdW-DF2, so their agreement shows little, and RPBE has no dispersion, so it binds large fragments too weakly. A star marks what is adsorbed. Each fragment is alone in its cell on a clean face, where a film that grows is crowded and rough. Energies are electronic, with no zero-point energy unless they say so. The slab is Rh64, with its lowest 32 atoms held, in a cell of 1.01 nm² by 22.5 Å, with a dipole correction. Its k-mesh is 2×2 shifted for structures and 3×3 shifted for energies, which are extrapolated from a Gaussian smearing of 0.2 eV. Each energy had a search for lower electronic states. rev-vdW-DF2's also tested for a magnet, and the other methods have spin only where it found one. Wavenumbers are with the slab held still, so by the reduced mass the stretch of a bond to one of its atoms is too low, by up to about half where that atom is much the lighter. Reactants and products are each at their lowest found, and apart, from runs that aren't among those timed here. Atoms count as bonded within 1.22 times the sum of their covalent radii plus 0.1 Å, and hollows of different stacking aren't told apart.", "search": "The learned potential PET-MAD began 18 scans and 40 guesses with the bonds half made, and refined the lowest, which it also tried at 24 other places. Another learned potential climbed from 32 copies of the lowest tops. DFT tried 2 of the lowest paths, and a lower one may exist. Moves between sites and conformers are taken to be faster than the step. One calculator jumped between all these structures, which is the likely cause of any warning on its trajectory's energy.", "known_errors": ["Against 15 barriers of small molecules on Ru, Rh, Ir and NiAl, derived from measurements (three are those of functionals that match molecular beams, one of them RPBE), the mean absolute error was 0.41 eV (46% of the mean size) in rev-vdW-DF2, 0.50 (55%) in r²SCAN+rVV10, 0.35 (39%) in optB88-vdW and 0.16 (18%) in RPBE. On average rev-vdW-DF2 put the 7 from the gas 0.56 eV (77%) too low, the 5 splittings on the surface 0.29 eV (31%) too low and the 3 recombinations 0.28 eV (22%) too high. In rev-vdW-DF2, 29 differences between them of over 0.2 eV (0.87 on average) were 58% off, and 86% had the right sign. So rev-vdW-DF2 missed our pass mark (0.2 eV and 25%, with differences under 50% off and 85% right in sign). RPBE met it. Trends between faces are barely tested. No measured case had a halogen, a precursor or a large ligand, or was on Mo or a silicide.", "A random 162 steps were searched again on PET-MAD alone, about three times as hard and from another seed. In rev-vdW-DF2 its top was over 0.1 eV lower (about 14% of a typical barrier) in 24, and that much higher in 11. Only 10 of the lower ones were converged saddles that lead to the products, and those were at most 0.5 eV lower.", "As a test of the program alone, VASP made r²SCAN+rVV10 single points on the same structures for 1099 steps of smaller fragments without spin. Its barriers differed from our DFT code's by a mean 0.004 eV (0.6% of their mean size), and by at most 0.03."], "outcome": "The top is a saddle that was converged on DFT's forces, with a negative curvature along its mode. DFT relaxations from its two sides gave the structures before and after it. Those could stop at 0.05 eV/Å, so either may be a shelf and no true minimum.", "top_above_the_reactants_eV": {"rev-vdW-DF2": 1.93, "r²SCAN+rVV10": 2.08, "optB88-vdW": 1.9, "RPBE": 2.08, "range": "0.18 eV, 9% of their mean size (0.18 eV without RPBE)"}, "reaction_energy_eV": {"rev-vdW-DF2": 1.77, "r²SCAN+rVV10": 1.74, "optB88-vdW": 1.76, "RPBE": 1.98, "range": "0.24 eV, 13% of their mean size (0.03 eV without RPBE)", "signs": "agree"}, "rates": {"about": "By transition-state theory, at kT/h over the highest in free energy of the top and the two sides, with no tunnelling, diffusion or count of equivalent paths. Where two fragments meet, a constant is per site, and is to be multiplied by both coverages. The adsorbate's atoms vibrate harmonically on a rigid slab, with imaginary modes and those under 50 cm⁻¹ raised to that, which understates the entropy of what is loosely bound.", "°C": [200, 300, 400], "forward": {"rev-vdW-DF2_zero_point_change_to_the_top_eV": -0.04, "rev-vdW-DF2_prefactor_over_the_top_at_300_°C_per_s": "6.7e+12", "log10_rate_constant_per_s": {"rev-vdW-DF2": [-7.4, -3.8, -1.3], "r²SCAN+rVV10": [-8.9, -5.1, -2.4], "optB88-vdW": [-7.0, -3.5, -1.1], "RPBE": [-8.9, -5.1, -2.4], "range": [1.9, 1.6, 1.3], "range_without_RPBE": [1.9, 1.6, 1.3]}}, "backward": {"rev-vdW-DF2_zero_point_change_to_the_top_eV": -0.01, "rev-vdW-DF2_prefactor_over_the_top_at_300_°C_per_s": "5.0e+12", "log10_rate_constant_per_s": {"rev-vdW-DF2": [11.0, 11.4, 11.6], "r²SCAN+rVV10": [9.2, 9.8, 10.3], "optB88-vdW": [11.2, 11.5, 11.7], "RPBE": [11.7, 11.9, 12.0], "range": [2.5, 2.1, 1.7], "range_without_RPBE": [2.0, 1.7, 1.4]}}}, "in_rev-vdW-DF2": {"apart": {"SiF*": "Si to 3 Rh", "F*": "F to 3 Rh", "Si*": "Si to 3 Rh"}, "along_the_path": {"before": {"eV_against_the_top_on_the_structures_mesh": -1.97, "parting_F1–Si2_Å": 1.6, "bonded": "Si to 3 Rh"}, "top": {"eV_against_the_top_on_the_structures_mesh": 0.0, "parting_F1–Si2_Å": 2.54, "bonded": "F to 1 Rh; Si to 3 Rh"}, "after": {"eV_against_the_top_on_the_structures_mesh": -0.04, "parting_F1–Si2_Å": 3.29, "bonded": "F to 1 Rh; Si to 3 Rh"}}, "at_the_top": {"bonds_to_the_slab_Å": {"F1–Rh(s)": [2.01], "Si2–Rh(s)": [2.3, 2.3, 2.41]}, "bader_charge_e": 0.29, "bader_charges_e": {"F1": -0.63, "Si2": 0.92}, "work_function_eV": {"clean": 5.43, "with_it": 5.63}, "d_band_centre_of_the_bonded_atoms_when_clean_eV": -1.77, "largest_move_of_a_slab_atom_Å": 0.1, "wavenumbers_cm-1": "118i 86 131 222 326 395", "structure_Å": "F1 0.00 0.00 2.07; Si2 -2.16 -1.28 1.70; Rh(s) 0.36 0.18 0.09; Rh(s) -0.92 -2.22 0.02; Rh(s) -2.36 0.27 0.02; Rh(s) -3.72 -2.17 0.09"}}, "run_times": ["a search for a fragment's poses with the learned potential PET-MAD (66 atoms): 70 s on 16 vCPUs (AMD EPYC).", "a search for a step's saddles with the learned potential PET-MAD (66 atoms): 820 s on 16 vCPUs (Intel Xeon).", "rev-vdW-DF2 search for a saddle and its ends in our DFT code, with the learned potential PET-MAD choosing the steps (66 atoms): 443 s on 16 vCPUs (AMD EPYC).", "rev-vdW-DF2 relaxation of a slab in our DFT code (64 atoms): 27 s on 16 vCPUs (AMD EPYC).", "rev-vdW-DF2 single point on a slab in our DFT code, with a search for lower electronic states, 3 runs (64 to 66 atoms): 21 to 254 s each on 16 vCPUs (AMD EPYC).", "r²SCAN+rVV10 single point on a slab in our DFT code, with a search for lower electronic states, 2 runs (64 to 66 atoms): 103 to 349 s each on 16 vCPUs (AMD EPYC, Intel Xeon).", "optB88-vdW single point on a slab in our DFT code, with a search for lower electronic states, 2 runs (64 to 66 atoms): 43 to 213 s each on 16 vCPUs (AMD EPYC, Intel Xeon).", "RPBE single point on a slab in our DFT code, with a search for lower electronic states, 2 runs (64 to 66 atoms): 26 to 36 s each on 16 vCPUs (AMD EPYC, Intel Xeon).", "searches for saddles and their ends with a learned potential, and not DFT (66 atoms): 8 s on one shared H100.", "rev-vdW-DF2 force constants of an adsorbate by finite differences in our DFT code (66 atoms): 212 s on 16 vCPUs (Intel Xeon)."]}